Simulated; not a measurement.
{"formula": "Mn(CO3)(SO4)", "space_group": "P2_1/m", "property": "band gap", "method": {"name": "HSE06, without phonons or spin–orbit coupling", "program": "dft", "known_error": "In our tests on 44 magnetic insulators of 3d metals, HSE06 missed the measured gap, mostly an edge of absorption, by 0.7 eV on average, and was usually too wide."}, "notes": ["Coordinates of k are in the reciprocal axes of the conventional cell.", "The remaining notes are on the crystal's structure and ground state.", "r²SCAN+U+rVV10 can choose the wrong magnetic order, or give one to a crystal that really has none."], "caution": "The crystal's structure or ground state is in some doubt; see the notes after the results.", "structure": {"cell": {"a": 4.977, "b": 6.097, "c": 7.828, "beta": 96.38}, "sites": [["Mn", "2e", 0.208, 0.25, 0.3081], ["C", "2e", 0.2884, 0.25, 0.0219], ["S", "2e", 0.7355, 0.25, 0.5846], ["O", "2e", 0.0473, 0.25, 0.0807], ["O", "2e", 0.335, 0.25, 0.8749], ["O", "2e", 0.4418, 0.25, 0.5285], ["O", "2e", 0.4726, 0.25, 0.1601], ["O", "2e", 0.8805, 0.25, 0.4322], ["O", "4f", 0.1902, 0.5611, 0.3022]], "relaxed_in": "r²SCAN+U+rVV10 (U = 1.7 eV on Mn)", "starting_structure": "a calculated one from the Alexandria database"}, "values": {"band_gap_eV": 2.17, "gap_type": "indirect", "valence_top_at": "zone-boundary point k = (0, 0, 0.5)", "conduction_bottom_at": "Γ", "least_direct_gap_eV": 2.2, "least_direct_gap_at": "Γ", "sizes_of_the_largest_moments_within_atomic_spheres_μB": {"Mn": 2.81, "O": 0.11}}, "ground_state": {"method": "r²SCAN+U+rVV10", "program": "dft", "energy_above_hull_meV_per_atom": 111, "band_gap_eV": 0.95, "magnetic_order": "antiferromagnetic"}, "notes_on_the_results": {"notes": ["The remaining notes are on the crystal's structure and ground state.", "In rougher runs, whose k-points may differ, another magnetic order lies only 1.4 meV per Mn above the one that is given, and has a gap in r²SCAN+U+rVV10 that is about 0.4 eV wider."]}, "run_times": {"this_property": ["HSE06 single point with band energies (20 atoms, 36 k-points, bands at 6 k-points, spin-polarised): 44 s on 16 vCPUs (AMD EPYC)."]}}